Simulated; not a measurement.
{"formula": "LiAl(PO4)(OH)", "space_group": "P-1", "property": "relaxed structure and ground state", "method": {"name": "PBE0", "program": "dft", "in_general": "The crystal is relaxed with density functional theory in a plane-wave PAW code, using PBE0, a hybrid functional with a quarter of exact exchange, with spin. DFT starts from a learned potential's guess (PET-MAD or PET-OMat) where that lies near the starting structure, and from the starting structure too where the guess goes far. A few collinear magnetic orders are tried wherever a moment survives, and the relaxation keeps the starting symmetry unless such an order lowers it. All this is at 0 K, for perfectly ordered crystals, without zero-point energy, spin–orbit coupling, a Hubbard U or long-range dispersion forces. Here r²SCAN relaxes each crystal first and searches its magnetic orders. PBE0 then relaxes it again on a coarser k-mesh, and its energy is corrected to the usual mesh by the change that r²SCAN shows between the two. In HSE06, where we tested it, that leaves an error of about 2 meV per atom in an insulator, and up to 20 in a metal. Where both functionals give a crystal no moments and a gap of over 0.15 eV, and r²SCAN shows that the coarser mesh displaces its structure, that is corrected in the same way."}, "values": {"volume_Å3_per_atom": 8.96, "density_g_per_cm3": 3.0, "formation_energy_eV_per_atom": -2.472, "band_gap_eV": 8.69, "least_direct_gap_eV": 8.73, "magnetic_order": "none"}, "structure": {"cell": {"a": 5.035, "b": 5.194, "c": 7.05, "alpha": 106.55, "beta": 109.28, "gamma": 97.89}, "sites": [["Li", "2i", 0.25, 0.6082, 0.1825], ["Al", "1a", 0, 0, 0], ["Al", "1b", 0, 0, 0.5], ["H", "2i", 0.3389, 0.0687, 0.3456], ["P", "2i", 0.3259, 0.6422, 0.7669], ["O", "2i", 0.1238, 0.6754, 0.8912], ["O", "2i", 0.1382, 0.9582, 0.2742], ["O", "2i", 0.2626, 0.7931, 0.6064], ["O", "2i", 0.301, 0.3336, 0.6598], ["O", "2i", 0.3557, 0.2412, 0.0752]], "relaxed_in": "PBE0", "starting_structure": "a measured one from the Crystallography Open Database", "before_relaxation": {"space_group": "P-1", "cell": {"a": 5.032, "b": 5.188, "c": 7.019, "alpha": 106.62, "beta": 109.27, "gamma": 97.9}, "sites": [["Li", "2i", 0.2506, 0.6102, 0.1899], ["Al", "1a", 0, 0, 0], ["Al", "1b", 0, 0, 0.5], ["H", "2i", 0.312, 0.054, 0.348], ["P", "2i", 0.3261, 0.6418, 0.7665], ["O", "2i", 0.1221, 0.6753, 0.8897], ["O", "2i", 0.1361, 0.9581, 0.2735], ["O", "2i", 0.2627, 0.7903, 0.6035], ["O", "2i", 0.3018, 0.3326, 0.6592], ["O", "2i", 0.3562, 0.24, 0.0743]]}}, "measured": ["Measured at an unlisted temperature: a = 5.032 Å, b = 5.188 Å, c = 7.019 Å, α = 106.62°, β = 109.27° and γ = 97.90° (Groat et al., American Mineralogist 75, 992, 1990; COD 9001290). The relaxed volume is 0.7% larger. In the measured cell, the relaxed fractional coordinates put every atom but H within 0.05 Å of its measured place, and every H within 0.16 Å. A measured place of H is often rough, above all where it was found with X-rays, which hardly see H and put it too near the atom that it is bonded to."], "notes_on_the_results": {"notes": ["Relaxed LiAl(PO₄)(OH): space group P-1, 18 atoms in the primitive cell, 8.96 Å³ per atom, 3.00 g/cm³", "Neighbours: Li has 5 O at 1.97 to 2.10 Å. Al1 and Al2 have 6 O at 1.85 to 1.92 Å [AlO₆ octahedron, angles 86 to 94°]. H has 1 O at 0.97 Å, and faces 1 O at 1.92 Å (O–H···O 160°). P has 4 O (3 at 1.53 and 1 at 1.54 Å). O1 has 1 P at 1.54 Å, 1 Al at 1.92 Å and 2 Li at 2.03 and 2.09 Å. O2 has 1 H at 0.97 Å, 2 Al at 1.91 Å and 1 Li at 1.97 Å. O3 has 1 P at 1.53 Å and 1 Al at 1.91 Å (P–O–Al 140°). O4 and O5 have 1 P at 1.53 Å, 1 Al at 1.85 to 1.90 Å and 1 Li at 2.05 to 2.10 Å. The shortest Li–Li distance is 2.74 Å, Li–Al 2.92 Å and Al–Al 3.52 Å.", "DFT ends in this structure both from the starting structure and from a learned potential's guess. Those two relaxations were in r²SCAN, from whose result PBE0 went on.", "Formation energy: −2.472 eV per atom, from bcc Li (space group Im-3m), fcc Al (space group Fm-3m), H₂ molecules, black P (space group Cmce; measured enthalpies usually start from red P or else from white P, which lies higher) and O₂ molecules.", "Magnetism: no moments.", "r²SCAN had relaxed the crystal to 8.93 Å³ per atom.", "Band gap (PBE0): 8.69 eV, indirect, from a point near k = (0.37, 0.06, −0.31) to Γ. The least direct gap is 8.73 eV, at Γ. On this structure r²SCAN's gap is 6.75 eV, and its least direct gap is 6.79 eV. Here k is in the reciprocal axes of the conventional cell."]}, "run_times": {"this_calculation": ["r²SCAN single point, 4 runs (18 atoms): from 6 s (72 k-points, spin-polarised) to 11 s (270 k-points) on 16 vCPUs, summing to 36 s.", "r²SCAN single point (18 atoms, 3×3×3 k-mesh): 3 s on 4 vCPUs (AMD EPYC).", "r²SCAN relaxation, 2 runs (18 atoms, 7 steps): 9 s (72 k-points) and 17 s (45 k-points) on 16 vCPUs (Intel Xeon).", "PBE0 relaxation (18 atoms, 3×3×3 k-mesh, 5 steps): 62 s on 16 vCPUs (AMD EPYC).", "r²SCAN single point with band energies, 2 runs (18 atoms, 72 k-points): 7 s (bands at 30 k-points) and 12 s (bands at 215 k-points) on 16 vCPUs.", "PBE0 single point with band energies (18 atoms, 45 k-points, bands at 1 k-point): 42 s on 16 vCPUs (AMD EPYC).", "Together these used 50 vCPU-minutes."]}}